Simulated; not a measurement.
{"formula": "Ba2ZnSi2O7", "space_group": "C2/c", "property": "relaxed structure and ground state", "method": {"name": "r²SCAN", "program": "dft", "in_general": "The crystal is relaxed with density functional theory in a plane-wave PAW code, using r²SCAN, a meta-GGA functional, with spin. DFT starts from a learned potential's guess (PET-MAD or PET-OMat) where that lies near the starting structure, and from the starting structure too where the guess goes far. A few collinear magnetic orders are tried wherever a moment survives, and the relaxation keeps the starting symmetry unless such an order lowers it. All this is at 0 K, for perfectly ordered crystals, without zero-point energy, spin–orbit coupling, a Hubbard U or long-range dispersion forces."}, "structure": {"cell": {"a": 8.44, "b": 10.74, "c": 8.448, "beta": 111.07}, "sites": [["Ba", "8f", 0.2263, 0.0424, 0.4738], ["Zn", "4e", 0, 0.7416, 0.25], ["Si", "8f", 0.1141, 0.2816, 0.1371], ["O", "4e", 0, 0.3333, 0.25], ["O", "8f", 0.0286, 0.3525, 0.9555], ["O", "8f", 0.1093, 0.1323, 0.1322], ["O", "8f", 0.199, 0.1573, 0.7649]], "relaxed_in": "r²SCAN", "starting_structure": "a measured one from the Crystallography Open Database", "before_relaxation": {"space_group": "C2/c", "cell": {"a": 8.434, "b": 10.722, "c": 8.436, "beta": 111.3}, "sites": [["Ba", "8f", 0.226, 0.0427, 0.4738], ["Zn", "4e", 0, 0.7414, 0.25], ["Si", "8f", 0.114, 0.2821, 0.137], ["O", "4e", 0, 0.3332, 0.25], ["O", "8f", 0.0284, 0.3528, 0.9561], ["O", "8f", 0.1099, 0.1327, 0.1321], ["O", "8f", 0.1998, 0.1569, 0.7656]]}}, "values": {"volume_Å3_per_atom": 14.89, "density_g_per_cm3": 4.72, "formation_energy_eV_per_atom": -2.999, "cohesive_energy_eV_per_atom": 5.9, "band_gap_eV": 4.77, "least_direct_gap_eV": 4.91, "magnetic_order": "none"}, "measured": ["Measured at an unlisted temperature: a = 8.434 Å, b = 10.722 Å, c = 8.436 Å and β = 111.30° (Kaiser and Jeitschko, Zeitschrift für Kristallographie - New Crystal Structures 217, 25, 2002; COD 8100589). The relaxed volume is 0.5% larger. In the measured cell, the relaxed fractional coordinates put every atom within 0.01 Å of its measured place."], "notes_on_the_results": {"notes": ["Relaxed Ba₂ZnSi₂O₇: space group C2/c, 24 atoms in the primitive cell, 14.89 Å³ per atom, 4.72 g/cm³", "Neighbours: Ba has 8 O at 2.69 to 2.95 Å. Zn has 4 O (2 at 1.95 and 2 at 1.97 Å) [ZnO₄ tetrahedron, angles 100 to 118°]. Si has 4 O (1 at 1.60, 2 at 1.63 and 1 at 1.68 Å) [SiO₄ tetrahedron, angles 103 to 116°]. O1 has 2 Si at 1.68 Å (141° apart) and 2 Ba at 2.95 Å. O2 and O4 have 1 Si at 1.63 Å, 1 Zn at 1.95 to 1.97 Å (Si–O–Zn 117 to 118°) and 2 Ba at 2.73 to 2.84 Å. O3 has 1 Si at 1.60 Å and 3 Ba (1 at 2.69, 1 at 2.82 and 1 at 2.86 Å). The shortest Zn–Si distance is 3.07 Å, Si–Si 3.16 Å, Ba–Si 3.38 Å and Ba–Zn 3.88 Å.", "Formation energy: −2.999 eV per atom, from bcc Ba (space group Im-3m), hcp Zn (space group P6_3/mmc), Si (space group Fd-3m) and O₂ molecules.", "Magnetism: no moments survive from a start with parallel spins.", "Band gap (r²SCAN): 4.77 eV, indirect, from the zone-boundary point k = (0, 1, 0) to Γ. The least direct gap is 4.91 eV, at Γ. Here k is in the reciprocal axes of the conventional cell."]}, "run_times": {"this_calculation": ["The learned potential PET-MAD, first guess at the structure, which DFT may not use (24 atoms): 10 s on 4 vCPUs (Intel Xeon).", "r²SCAN single point, 2 runs (24 atoms): 7 s (30 k-points, spin-polarised) and 20 s (120 k-points) on 16 vCPUs.", "r²SCAN relaxation (24 atoms, 30 k-points, 5 steps): 10 s on 16 vCPUs (AMD EPYC).", "r²SCAN single point with band energies (24 atoms, 30 k-points, bands at 72 k-points): 8 s on 16 vCPUs (AMD EPYC).", "r²SCAN single point with band energies (24 atoms, 30 k-points, bands at 10 k-points): 10 s on 4 vCPUs (AMD EPYC).", "Together these used 13 vCPU-minutes."]}}